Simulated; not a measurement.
{"formula": "La2Zn3InAl4", "space_group": "P-4m2", "property": "plasma frequency and Fermi velocity", "method": {"name": "r²SCAN", "program": "The DFT code and BoltzTraP2 26.3.1", "known_error": "In our tests on 28 metals, its plasma frequencies missed the measured ones by 13% in the median and were mostly too high, most of all in the magnets Fe and FeSn, at 1.7 and 2.6 times the measured."}, "notes": ["BoltzTraP2 interpolated the bands from 654 irreducible k-points. The sums over the Fermi surface are at 300 K, without spin–orbit coupling. The plasma frequency is Drude's, unscreened. All electrons are taken to have one mean free path λ, which isn't calculated. Correlations that make electrons heavier are left out."], "structure": {"cell": {"a": 4.336, "c": 11.038}, "sites": [["La", "2g", 0, 0.5, 0.2551], ["Zn", "1a", 0, 0, 0], ["Zn", "2g", 0, 0.5, 0.6304], ["In", "1b", 0.5, 0.5, 0], ["Al", "1c", 0.5, 0.5, 0.5], ["Al", "1d", 0, 0, 0.5], ["Al", "2g", 0, 0.5, 0.8543]], "relaxed_in": "r²SCAN", "starting_structure": "a calculated one from the Alexandria database"}, "values": {"plasma_frequency_eV": 3.8, "rms_fermi_velocity_1e5_m_per_s": 7.06, "resistivity_times_mean_free_path_1e-16_ohm_m2": 26.0, "lowest_plasma_frequency_eV": 2.89, "highest_plasma_frequency_eV": 4.19, "resistivity_times_mean_free_path_along_best_axis_1e-16_ohm_m2": 22.9, "resistivity_times_mean_free_path_along_worst_axis_1e-16_ohm_m2": 35.8}, "ground_state": {"method": "r²SCAN", "program": "dft", "energy_above_hull_meV_per_atom": 24, "magnetic_order": "none"}, "notes_on_the_results": {"notes": ["The plasma frequency is 4.19 eV in the ab plane and 2.89 along c, with a root mean square of 3.80. On their own k-mesh, these sums have 0.23 states per eV and atom at the Fermi level.", "The resistivity times λ is 22.9 × 10⁻¹⁶ Ω m² in the ab plane and 35.8 along c, with a harmonic mean of 26.0."]}, "run_times": {"this_property": ["r²SCAN single point with band energies (10 atoms, 256 k-points, bands at 50 k-points): 22 s on 4 vCPUs (AMD EPYC).", "r²SCAN single point with band energies, 6 runs (10 atoms, 256 k-points): from 11 s (bands at 105 k-points) to 28 s (bands at 654 k-points) on 16 vCPUs (AMD EPYC), summing to 1.9 min.", "BoltzTraP2, band interpolation and Boltzmann transport, 4 runs (10 atoms, 6 bands): from 3 s (50 irreducible k-points) to 6 s (654 irreducible k-points) on 4 vCPUs (AMD EPYC), summing to 18 s.", "Together these used 32 vCPU-minutes."]}}